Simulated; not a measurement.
{"formula": "La2MgPt3Ge4", "space_group": "P-4m2", "property": "plasma frequency and Fermi velocity", "method": {"name": "r²SCAN", "program": "The DFT code and BoltzTraP2 26.3.1", "known_error": "In our tests on 28 metals, its plasma frequencies missed the measured ones by 13% in the median and were mostly too high, most of all in the magnets Fe and FeSn, at 1.7 and 2.6 times the measured."}, "notes": ["BoltzTraP2 interpolated the bands from 252 irreducible k-points. The sums over the Fermi surface are at 300 K, without spin–orbit coupling. The plasma frequency is Drude's, unscreened. All electrons are taken to have one mean free path λ, which isn't calculated. Correlations that make electrons heavier are left out."], "values": {"plasma_frequency_eV": 4.47, "rms_fermi_velocity_1e5_m_per_s": 6.24, "resistivity_times_mean_free_path_1e-16_ohm_m2": 16.3, "lowest_plasma_frequency_eV": 2.81, "highest_plasma_frequency_eV": 5.1, "resistivity_times_mean_free_path_along_best_axis_1e-16_ohm_m2": 12.8, "resistivity_times_mean_free_path_along_worst_axis_1e-16_ohm_m2": 36.4}, "structure": {"cell": {"a": 4.351, "c": 10.534}, "sites": [["La", "2g", 0, 0.5, 0.2588], ["Mg", "1a", 0, 0, 0], ["Pt", "1b", 0.5, 0.5, 0], ["Pt", "2g", 0, 0.5, 0.6185], ["Ge", "1c", 0.5, 0.5, 0.5], ["Ge", "1d", 0, 0, 0.5], ["Ge", "2g", 0, 0.5, 0.8562]], "relaxed_in": "r²SCAN", "starting_structure": "a calculated one from the Alexandria database"}, "ground_state": {"method": "r²SCAN", "program": "dft", "energy_above_hull_meV_per_atom": 13, "magnetic_order": "none"}, "notes_on_the_results": {"notes": ["The plasma frequency is 5.10 eV in the ab plane and 2.81 along c, with a root mean square of 4.47. On their own k-mesh, these sums have 0.39 states per eV and atom at the Fermi level.", "The resistivity times λ is 12.8 × 10⁻¹⁶ Ω m² in the ab plane and 36.4 along c, with a harmonic mean of 16.3."]}, "run_times": {"this_property": ["r²SCAN single point with band energies (10 atoms, 256 k-points, bands at 50 k-points): 21 s on 4 vCPUs (AMD EPYC).", "r²SCAN single point with band energies, 4 runs (10 atoms, 256 k-points): from 13 s (bands at 115 k-points) to 29 s (bands at 320 k-points) on 16 vCPUs (AMD EPYC), summing to 91 s.", "BoltzTraP2, band interpolation and Boltzmann transport, 3 runs (10 atoms, 5 bands): from 5 s (50 irreducible k-points) to 5 s (252 irreducible k-points) on 4 vCPUs (AMD EPYC), summing to 15 s.", "Together these used 27 vCPU-minutes."]}}